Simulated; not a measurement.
{"formula": "SrGaAlS4", "space_group": "P4/nbm", "property": "point defect", "of": {"defect": "Fe on Ga's site"}, "method": {"name": "r²SCAN supercell at one k-point, searched from several starting structures in PBEsol, corrected for its size, and set against HSE06's band edges", "program": "VASP 6.6.1, with our DFT code for the band edges and the permittivity, and pydefect 0.10.1 for the correction", "known_error": "Twenty-nine levels of Ti to Cu, nearly all in tetrahedral semiconductors, were 0.2 eV from measured ones on average, but both in gaps of over 3.5 eV were 0.8 too high; formation energies were 0.5 eV off for Schottky and Frenkel pairs, nearly all in halides, and a like calculation of neutral oxygen vacancies was 0.8 eV off."}, "notes": ["Charges from +3 to −3 were calculated, in a supercell of 56 atoms whose images lie 11.9 Å apart. There, at one mean-value k-point, away from Γ, VASP relaxed 34 defect structures with PBEsol, and then, with r²SCAN, the best at each charge that the defect held. A relaxation stops, often at its first step in the second functional, once it is predicted to gain under 4 meV more in the first or 8 meV in the second, and that gain is counted. One that runs out of steps may have up to 50 meV left. The size correction (after Kumagai and Oba) uses a static permittivity of 7.9 to 9.5 by axis.", "Where Fe has a partly filled d or f shell, its levels are less sure, since r²SCAN misplaces such a shell.", "The remaining notes are on the crystal's structure and ground state.", "The gap in r²SCAN is typically 20 to 30% too narrow, by our tests."], "caution": "Some of these results are doubtful; see the notes after them.", "values": {"host_band_gap_eV": 3.74, "stable_charges": [1, 0, -1], "transition_levels": [{"charges": "+1/0", "above_valence_band_eV": 0.44, "below_conduction_band_eV": 3.31}, {"charges": "0/-1", "above_valence_band_eV": 2.45, "below_conduction_band_eV": 1.29}], "formation_energy_with_fermi_level_at_valence_band_top_eV": {"+2": 0.06, "+1": -0.14, "0": 0.3, "-1": 2.75, "-2": 6.97}, "formation_energy_with_fermi_level_in_mid_gap_eV": 0.3, "growth_for_these_energies": {"favours_the_defect": "most", "chemical_potentials_from_elements_at_0_K_eV": {"Fe": -1.16, "Ga": -2.07}, "in_equilibrium_with": ["the phases into which the crystal would decompose, in its place", "solid SrGa₂S₄ from the Materials Project", "solid SrFe₂S₄ from the Materials Project"]}, "unpaired_electrons": {"+1": 4, "0": 5, "-1": 4}, "capture_of_a_carrier": {"charge_before": -1, "captures": "hole", "zero_phonon_line_eV": 2.45, "relaxation_energy_eV": 0.44, "mean_phonon_energy_meV": 38, "huang_rhys_factor": 11.6, "classical_barrier_to_nonradiative_capture_eV": 2.28, "emission_peak_if_radiative_eV": 2.01, "emission_width_at_300_K_eV": 0.39}}, "structure": {"origin_choice": 2, "cell": {"a": 7.487, "c": 5.948}, "sites": [["Sr", "2a", 0.25, 0.25, 0], ["Ga", "2d", 0.75, 0.25, 0.5], ["Al", "2c", 0.75, 0.25, 0], ["S", "8m", 0.0873, 0.9127, 0.2445]], "relaxed_in": "r²SCAN", "starting_structure": "a calculated one, made by putting other elements into a structure from the Materials Project or the Crystallography Open Database and relaxing it with the learned potential PET-OMat"}, "ground_state": {"method": "r²SCAN", "program": "our DFT code", "energy_above_hull_meV_per_atom": 21, "magnetic_order": "none"}, "notes_on_the_results": {"notes": ["Aligned by the mean electrostatic potential, HSE06's valence-band top lies 0.42 eV below r²SCAN's, and its conduction-band bottom 0.22 eV above r²SCAN's, whose gap is 3.11 eV with the supercell's settings. Unless it is said below, a deep level stays put while those edges move, so its depth changes by that edge's shift.", "At a charge of −1, with four unpaired electrons and 94% of the atoms' spin on one Fe, it has 4 S at 2.36 Å, where Ga had 4 S at 2.30 Å. At a charge of 0, with five unpaired electrons and 85% of the atoms' spin on one Fe, it has 4 S at 2.30 Å, where Ga had 4 S at 2.30 Å. At a charge of +1, with four unpaired electrons and 90% of the atoms' spin on one Fe, it has 4 S at 2.22 Å, where Ga had 4 S at 2.30 Å.", "These energies put the crystal 21 meV per atom above its competing phases of other formulas, which is within the functional's error, so it is taken as level with them, which narrows the chemical potentials' range or fixes them.", "At a charge of −1 the defect can capture a hole from the valence-band top, which frees 2.45 eV. The atoms then move, by 2.0 amu^½ Å in mass-weighted distance, and give 0.44 eV to phonons, so the emission peaks at 2.01 eV. Of that relaxation, 0.20 eV is the correction for the cell's size, mostly for the ions' polarisation beyond it. The motion and its forces are only those within the cell. By the forces that set off that motion, the phonons' mean energy is 38 meV, and so the Huang–Rhys factor is 12. That makes the band 0.31 eV wide at half its height in the cold, and 0.39 eV at 300 K. The two states' parabolas cross 2.3 eV up, which is the classical barrier to capture without light. Any error in HSE06's gap passes into these energies. Stiff modes rule the phonons' mean energy, so the Huang–Rhys factor is a lower bound. This isn't the light of a transition within Fe's own d or f shells, which wasn't calculated. In our tests in GaN, this method's emission peaks were 0.15 to 0.9 eV too low.", "With the Fermi level less than 0.14 eV above the valence-band top, or less than 0.99 eV below the conduction-band bottom, its energy is below zero, so it would form until it had pushed the Fermi level back.", "Only the nearest neighbours are listed, so longer bonds may be left out. HSE06 often makes so wide a gap too narrow, by a few tenths of an eV or, in the widest, by over 2 eV, so levels may lie further from one edge or both than is given, and one just inside the true gap may be missed. The edges' error also passes into the formation energies of charged states, and of those with a shallow or localised carrier."]}, "run_times": {"this_property": ["Our DFT code, r²SCAN single point (14 atoms, 36 k-points): 10 s on 4 vCPUs (AMD EPYC).", "Our DFT code, HSE06 single point with band energies (14 atoms, 16 k-points, bands at 2 k-points): 41 s on 16 vCPUs (AMD EPYC).", "Our DFT code, r²SCAN single point with band energies (14 atoms, 54 k-points, bands at 4 k-points): 9 s on 4 vCPUs (AMD EPYC).", "Our DFT code, r²SCAN DFPT Γ-point phonons, permittivity and Born charges with their ground state (14 atoms, 36 k-points, further k-points of its own for the field's response): 23 s on 16 vCPUs (AMD EPYC).", "pydefect, finite-size charge corrections, 38 runs: 2 to 3 s each on 4 vCPUs, summing to 80 s.", "Its runs, timed or not, include those on the perfect crystal, and any on an element, but not those behind its hull of competing phases."]}}